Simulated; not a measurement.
{"formula": "RhBi2", "space_group": "P2_1/c", "property": "Seebeck coefficient against doping and temperature", "of": {"carriers": "electrons"}, "method": {"name": "Boltzmann equation at a constant relaxation time, on r²SCAN's bands with spin–orbit coupling", "program": "The DFT code and BoltzTraP2 26.3.1", "known_error": "In our tests on six undoped semimetals at 300 K, it had the wrong sign in four, and missed the measured coefficients by 9 to 177 μV/K. In later tests with the DFT code on ScAs and WSi₂, whose bands overlap by over 1 eV, it had the right signs, and missed their small coefficients by up to 7 μV/K. Our only test on a doped crystal whose bands overlap by over 0.1 eV in r²SCAN was Cu₃SbSe₄, which is really a semiconductor, and there it missed measured coefficients by up to 340 μV/K."}, "notes": ["BoltzTraP2 interpolated the bands from 815 k-points that symmetry leaves distinct, and misses further points near the edges by about 6 meV.", "Each mass is that of one parabolic band with as many electrons and the same conductivity or Seebeck coefficient. Those are of the electrons alone, and count the undoped crystal's own among them.", "The values without an axis are for grains of all orientations side by side. In so low a symmetry the axes are the conductivity's principal ones, which are found anew at each doping and temperature.", "While one sign of carrier conducts, the coefficient depends on how the relaxation time changes with energy, and not on its length. The second set of values has scattering in proportion to the density of states, which in doped crystals missed measurements by more, nearly always falling short, and sometimes had the wrong sign. Among undoped semimetals it had the measured sign in CoSi, NbP, NbAs, TaAs and ScAs, but on r²SCAN's bands not in Fe₂VAl.", "Doping only moves the Fermi level in the static crystal's bands, which is crude at 10²¹ per cm³. Phonon drag and polarons are left out, and whether the crystal can be so doped or so heated isn't calculated."], "caution": "Some of these results are doubtful; see the notes after them.", "values": {"net_doping_per_cm3": [1e+18, 1e+19, 1e+20, 1e+21], "seebeck_coefficient_microvolt_per_K": {"300 K": [18, 14, -20, -46], "600 K": [0, -2, -24, -79], "900 K": [-13, -14, -26, -84]}, "seebeck_coefficient_with_scattering_by_density_of_states_microvolt_per_K": {"300 K": [-43, -43, -38, 6], "600 K": [-32, -32, -30, -4], "900 K": [-27, -27, -27, -19]}, "seebeck_coefficient_by_axis_microvolt_per_K": {"best conducting": {"300 K": [12, 9, -19, -42], "600 K": [3, 2, -16, -72], "900 K": [-4, -5, -14, -77]}, "second": {"300 K": [6, 3, -31, -37], "600 K": [-13, -15, -35, -65], "900 K": [-20, -22, -32, -68]}, "third": {"300 K": [61, 57, 5, -69], "600 K": [19, 16, -16, -115], "900 K": [-17, -19, -35, -118]}}, "conductivity_over_relaxation_time_1e18_per_ohm_m_s": {"300 K": [18, 18, 18, 62], "600 K": [28, 28, 29, 58], "900 K": [40, 40, 41, 59]}, "conductivity_over_relaxation_time_by_axis_1e18_per_ohm_m_s": {"best conducting": {"300 K": [25, 25, 25, 76], "600 K": [36, 36, 36, 69], "900 K": [48, 48, 49, 68]}, "second": {"300 K": [21, 21, 22, 70], "600 K": [33, 33, 34, 65], "900 K": [46, 46, 47, 65]}, "third": {"300 K": [9.0, 8.8, 8.0, 39], "600 K": [16, 16, 16, 40], "900 K": [27, 27, 27, 43]}}, "undoped_seebeck_coefficient_microvolt_per_K": {"300 K": 18, "600 K": 0, "900 K": -13}, "undoped_seebeck_coefficient_with_scattering_by_density_of_states_microvolt_per_K": {"300 K": -43, "600 K": -32, "900 K": -27}, "undoped_seebeck_coefficient_by_axis_microvolt_per_K": {"best conducting": {"300 K": 12, "600 K": 4, "900 K": -3}, "second": {"300 K": 7, "600 K": -13, "900 K": -20}, "third": {"300 K": 61, "600 K": 19, "900 K": -17}}, "undoped_conductivity_over_relaxation_time_1e18_per_ohm_m_s": {"300 K": 18, "600 K": 28, "900 K": 40}, "undoped_conductivity_over_relaxation_time_by_axis_1e18_per_ohm_m_s": {"best conducting": {"300 K": 25, "600 K": 36, "900 K": 48}, "second": {"300 K": 21, "600 K": 33, "900 K": 46}, "third": {"300 K": 9.0, "600 K": 16, "900 K": 27}}, "undoped_carriers_of_each_sign_per_cm3": {"300 K": 1.1e+20, "600 K": 2.1e+20, "900 K": 3.9e+20}, "fermi_level_above_the_conduction_band_bottom_eV": {"300 K": [0.14, 0.14, 0.17, 0.33], "600 K": [0.16, 0.16, 0.17, 0.31], "900 K": [0.17, 0.17, 0.18, 0.29]}, "conductivity_mass_in_electron_masses": {"300 K": [0.27, 0.27, 0.28, 0.46], "600 K": [0.34, 0.35, 0.36, 0.5], "900 K": [0.45, 0.45, 0.46, 0.56]}, "seebeck_mass_in_electron_masses": {"300 K": [0.66, 0.66, 0.76, 1.5], "600 K": [1.0, 1.0, 1.1, 1.5], "900 K": [1.3, 1.3, 1.3, 1.5]}, "highest_power_factor_over_relaxation_time_1e10_W_per_m_K2_s": {"300 K": 14, "600 K": 36, "900 K": 41}, "doping_at_that_power_factor_per_cm3": {"300 K": 7e+20, "600 K": 1e+21, "900 K": 1e+21}, "seebeck_coefficient_at_that_power_factor_microvolt_per_K": {"300 K": -54, "600 K": -79, "900 K": -84}, "overlap_of_these_bands_eV": 0.17}, "structure": {"cell": {"a": 6.95, "b": 6.859, "c": 7.005, "beta": 117.03}, "sites": [["Rh", "4e", 0.2289, -0.0009, 0.2148], ["Bi", "4e", 0.1532, 0.1419, 0.8294], ["Bi", "4e", 0.3532, 0.6406, 0.1284]], "relaxed_in": "r²SCAN", "starting_structure": "a measured one from the Crystallography Open Database"}, "ground_state": {"method": "r²SCAN", "program": "dft", "energy_above_hull_meV_per_atom": 0, "magnetic_order": "none"}, "notes_on_the_results": {"notes": ["The undoped crystal's own electrons and holes change the coefficient by 10 μV/K or more up to 10²⁰ per cm³ at 300 K, up to 10²⁰ at 600 K and up to 10²¹ at 900 K, and the second set's often at heavier doping and lower temperature too. Those values, of which some even have their sign reversed, hang on the overlap, and on giving electrons and holes the same relaxation time. HSE06 gives these bands no gap.", "The bands have an overlap of 0.17 eV, against an overlap of 0.55 eV without spin–orbit coupling. A narrow gap or an overlap can change much with the method, and these results with it.", "Within 0.3 eV of their bottom, the conduction bands have minima at a point near k = (0.5, 0.45, −0.5) (2 valleys), at the zone-boundary point k = (0.5, 0.5, −0.5) (one valley, 0.12 eV higher), at the zone-boundary point k = (0.5, 0, 0) (one valley, 0.14 eV higher), at a point near k = (0.27, 0.45, 0.25) (2 valleys, 0.21 eV higher) and further off at other points. Here k is in the reciprocal axes of the conventional cell. Valleys with a barrier of under 15 meV between them count as one.", "If the real crystal has a gap, even HSE06 may leave it too narrow or closed, since the structure was relaxed without one, which can move the bonds that set it.", "The undoped values hang on the overlap, and the coefficient above all on the assumption that electrons and holes have the same relaxation time. At 300 K the two sets disagree even in its sign, so the bands alone don't settle it.", "The highest power factor is sought among the dopings of 10¹⁷ to 10²¹ per cm³ that give the coefficient the carriers' own sign, and leave the Fermi level within 0.5 eV of the overlap. At 600 and 900 K it is still rising at one of those limits. At 300, 600 and 900 K its coefficient is under 100 μV/K in size, so the carriers' own conduction of heat would leave a poor thermoelectric.", "The remaining notes are on the crystal's structure and ground state.", "Spin–orbit coupling takes the ground state's density of states at the Fermi level from 0.17 to 0.11 per eV per atom."]}, "run_times": {"this_property": ["r²SCAN+SOC single point with band energies, 7 runs (12 atoms, 180 k-points): from 46 s (bands at 46 k-points) to 87 s (bands at 131 k-points) on 16 vCPUs (AMD EPYC), summing to 9.2 min.", "BoltzTraP2, band interpolation and Boltzmann transport (12 atoms, 11 bands, 815 irreducible k-points): 27 s on 4 vCPUs (AMD EPYC).", "BoltzTraP2, band interpolation and search for valleys (12 atoms, 11 bands, 815 irreducible k-points): 20 s on 4 vCPUs (AMD EPYC).", "Together these used 2.5 vCPU-hours."]}}